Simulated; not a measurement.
{"formula": "C10H6CrO5", "space_group": "P-1", "property": "orbital make-up of the electronic states", "method": {"name": "r²SCAN+rVV10, with Löwdin's projections of the states", "program": "our DFT code", "known_error": "In our tests on 61 crystals, our DFT code and VASP agreed within 0.05 eV on a centre and 1 point on a share nine times in ten, but another choice of orbitals often changes a share by 10 to 60% of itself, and typically moves a centre by 0.1 eV, or by 0.3 for an early metal's d and 0.7 for a metal's p."}, "notes": ["Our DFT code projects the states on free atoms' orbitals, made orthogonal by Löwdin's method, and our own script averages over energy, so counts and shares are approximate.", "A shell's centre is the mean energy of the middle 80% of its filled states, over all its element's atoms, and its marks are the means around their 10% and 90% points. Its count includes its share of the bonds, so a formally empty shell has one too.", "Energies are from the valence-band top, and states are counted down to −12 eV. A shell may have gaps between its marks, so its centre is a mean and needn't be a level. Weight in a distant band can pull a mark far out, and the centre too.", "The shares of the highest filled and the lowest empty state are means over any states that are degenerate with them. Those within 0.3 eV can differ, since a flatter band nearby can outweigh that state.", "The rest of the states lies in shells that aren't named, such as most elements' outer s, or in no orbital, as between the atoms. Most metals' empty p shells aren't projected on, so their neighbours' counts and shares take in part of that weight.", "The remaining notes are on the crystal's structure and ground state.", "In a crystal of molecules, the gap in r²SCAN+rVV10 was typically 35 to 45% narrower than by G₀W₀ in our tests."], "caution": "Some of these results are doubtful; see the notes after them.", "values": {"filled_shells": {"Cr 3d": {"electrons_per_atom": 5.2, "centre_eV": -1.32, "lower_mark_eV": -5.8, "upper_mark_eV": 0.0}, "H 1s": {"electrons_per_atom": 0.6, "centre_eV": -6.78, "lower_mark_eV": -10.6, "upper_mark_eV": -4.0}, "C 2p": {"electrons_per_atom": 2.5, "centre_eV": -5.64, "lower_mark_eV": -9.3, "upper_mark_eV": -2.4}, "O 2p": {"electrons_per_atom": 4.5, "centre_eV": -5.54, "lower_mark_eV": -8.8, "upper_mark_eV": -2.1}}, "shares_within_0.3_eV_of_the_valence_band_top_percent": {"Cr 3d": 58, "C 2p": 21, "O 2p": 19, "the rest": 2}, "shares_within_0.3_eV_of_the_conduction_band_bottom_percent": {"C 2p": 68, "O 2p": 20, "Cr 3d": 8, "the rest": 4}, "shares_of_the_highest_filled_state_percent": {"Cr 3d": 56, "C 2p": 23, "O 2p": 19, "the rest": 1}, "shares_of_the_lowest_empty_state_percent": {"C 2p": 66, "O 2p": 19, "Cr 3d": 9, "the rest": 6}}, "structure": {"cell": {"a": 6.769, "b": 7.047, "c": 10.947, "alpha": 88.81, "beta": 82.64, "gamma": 64.46}, "sites": [["Cr", "2i", 0.1973, 0.1296, 0.2135], ["H", "2i", 0.0814, 0.4103, 0.7881], ["H", "2i", 0.1566, 0.1274, 0.487], ["H", "2i", 0.3034, 0.4801, 0.1101], ["H", "2i", 0.3851, 0.811, 0.8068], ["H", "2i", 0.4827, 0.62, 0.4223], ["H", "2i", 0.4564, 0.989, 0.6185], ["C", "2i", 0.0135, 0.3728, 0.3593], ["C", "2i", 0.0334, 0.9896, 0.2663], ["C", "2i", 0.0549, 0.4709, 0.2518], ["C", "2i", 0.0731, 0.1845, 0.0708], ["C", "2i", 0.1926, 0.2066, 0.4076], ["C", "2i", 0.2139, 0.5735, 0.5814], ["C", "2i", 0.2738, 0.4084, 0.1943], ["C", "2i", 0.4084, 0.1433, 0.3489], ["C", "2i", 0.4124, 0.8828, 0.1404], ["C", "2i", 0.4489, 0.2439, 0.2413], ["O", "2i", 0.0069, 0.7779, 0.0194], ["O", "2i", 0.0782, 0.0915, 0.6973], ["O", "2i", 0.25, 0.6775, 0.4969], ["O", "2i", 0.3674, 0.4088, 0.625], ["O", "2i", 0.4558, 0.2762, 0.904]], "relaxed_in": "r²SCAN+rVV10", "starting_structure": "a measured one from the Crystallography Open Database"}, "ground_state": {"method": "r²SCAN+rVV10", "program": "our DFT code", "energy_above_hull_meV_per_atom": 338, "magnetic_order": "none"}, "notes_on_the_results": {"notes": ["What a shell has below the lowest energy that is counted, as in the 2s bands of N, O and F, is left out, so its count can be short. That limit may run through a band here, so the marks and centres of H 1s may depend on it.", "The remaining notes are on the crystal's structure and ground state.", "Its volume ends 7% smaller than in the measured structure from which it began. The calculation leaves out thermal and zero-point expansion."]}, "run_times": {"this_property": ["Our DFT code, r²SCAN+rVV10 single point with density of states (44 atoms, 48 k-points, 405-point k-mesh for the density of states): 81 s on 16 vCPUs (AMD EPYC)."]}}